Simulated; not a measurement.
{"formula": "YSc2CBi", "space_group": "P4/mmm", "property": "optical response and colour of a metal", "method": {"name": "r²SCAN", "program": "dft", "known_error": "In our tests on 21 metals, its reflectance near 633 nm missed the measured one by 4 percentage points in the median, but by 19 to 28 in copper, TiN and AuAl₂, and in an earlier test by 38 in VN."}, "notes": ["The spectrum is that of independent particles, without local fields or spin–orbit coupling. The free electrons' damping isn't calculated, but taken as 0.1 eV. The transitions between bands are smeared by 0.1 eV, and their lifetimes, which would smooth peaks and dips, are left out.", "A reflectance is a flat surface's at normal incidence, and the colour is that of its mirror reflection in daylight. They and ε are means over polarisations. The film is free-standing and has that mean ε, and the sunlight is AM1.5G. The sphere is far smaller than the wavelength, and a value for a range is a mean over photon energy. The dip is the lowest clear local minimum from 390 to 750 nm, and its place is only rough.", "The lowest plasmon is taken as the first energy at which ε₁ rises through zero with an ε₂ under 2, or under 5 if that zero is sharp. The strongest peak of energy loss can lie far higher. Over 8 eV ε₁ often grazes zero, so the plasmon can be many eV wide, and another zero could have counted. Its energy hasn't been tested against measurement."], "structure": {"cell": {"a": 4.592, "c": 4.896}, "sites": [["Y", "1a", 0, 0, 0], ["Sc", "2e", 0, 0.5, 0.5], ["C", "1b", 0, 0, 0.5], ["Bi", "1c", 0.5, 0.5, 0]], "relaxed_in": "r²SCAN", "starting_structure": "a calculated one from the Alexandria database"}, "values": {"unscreened_plasma_energy_of_free_electrons_eV": 4.22, "least_unscreened_plasma_energy_over_polarisations_eV": 4.16, "polarisation_of_plasmon_and_onset": "none, as they are those of the mean ε", "lowest_plasmon_eV": 15.03, "interband_onset_eV": null, "reflectance_percent": {"450 nm": 34, "550 nm": 31, "633 nm": 36, "650 nm": 37}, "permittivity_at_633_nm": {"ε1": 1.6, "ε2": 8.8}, "dip_in_reflectance": {"wavelength_nm": 520, "reflectance_percent": 30}, "interband_ε2": {"0.5 eV": 14, "0.75 eV": 15, "1 eV": 26, "1.25 eV": 20, "1.5 eV": 13, "2 eV": 8.3, "3 eV": 9.7, "5 eV": 10}, "colour_CIELAB": {"L*": 64, "a*": 5, "b*": -2, "C*": 6}, "sunlight_absorbed_by_an_opaque_piece_percent": 53, "daylight_through_a_10_nm_film_percent": 48, "width_of_hyperbolic_range_eV": 0.0, "absorption_of_a_small_sphere_in_water_um2_per_um3": {"400 to 700 nm": 15, "700 to 1350 nm": 9.3}, "mean_interband_ε2_from_800_to_2500_nm": 18}, "ground_state": {"method": "r²SCAN", "program": "dft", "energy_above_hull_meV_per_atom": 100, "magnetic_order": "none"}, "notes_on_the_results": {"notes": ["The free electrons' plasma energy is 4.22 eV (4.2 across c and 4.3 along c). The mean ε₁ first rises through zero at 0.83 eV, but with an ε₂ of 22 that is too damped to count as a plasmon. The lowest zero that is sharp, or has little loss, is the plasmon at 15.03 eV.", "Up to 8 eV, the mean ε₂ of the transitions between bands has local peaks of 26 at 1.0 eV and 19 at 3.8 eV. It is already over 1 at 0.3 eV, the lowest energy that is looked at, so no onset is given. A clear window, in which it stays under 1 just above the plasmon, is looked for only where the plasmon lies under 5 eV.", "At 633 nm, depending on the polarisation, it reflects 34% across c and 41% along c, a contrast of 6 points by the unrounded values.", "Between 0.5 and 5 eV, a small sphere of it in water absorbs with its most prominent peak at 1.82 eV, where its cross-section for each volume is 18 μm² per μm³ and ε is −0.28 + 8.6i for the polarisation that absorbs most. By 5 eV that cross-section has risen further, to 51. The sphere's plasmon needs ε₁ near −3.5 and a small ε₂.", "From 1.70 eV to 1.83 eV, ε₁ is negative for one polarisation and positive for another, and that is the widest of several such stretches. But to count as hyperbolic it has to be larger in size than ε₂ in both, and no such range is 0.05 eV wide. Within that stretch it comes nearest at 1.77 eV, where ε is −1.2 + 9.3i across c and 1.1 + 10i along c."]}, "run_times": {"this_property": ["r²SCAN single point with independent-particle optics (5 atoms, 588 k-points, 294-point k-mesh for the optics, 76 bands, k·p interpolation between the k-points): 44 s on 4 vCPUs (AMD EPYC)."]}}